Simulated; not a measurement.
{"material": "amorphous Zn₅₅Sn₂₇In₁₂Ga₆ oxide", "family": "amorphous oxide semiconductors", "design": {"base": "Zn", "second": "In", "second_percent": 12, "third": "Sn", "third_percent": 27, "fourth": "Ga", "fourth_percent": 6}, "nominal_atomic_percent": {"Ga": 2.54, "In": 5.08, "O": 57.63, "Sn": 11.44, "Zn": 23.31}, "method": "One cell of this glass, which learned potentials quenched from the melt and DFT then relaxed. One cell's values scatter about the glass's. Springs kept the hot anions from pairing. So fast a quench leaves more disorder than a real glass has, and the composition may really crystallise or unmix. VASP then calculated the cells in r²SCAN+rVV10 at one k-point, without spin. A cell counts as relaxed if no force is over 0.15 eV/Å. A learned potential proposes how the ions follow a strain or a field, and directions in which it slides are pinned. That can leave one cell's modulus a fifth too high. The moduli are Voigt's averages, an upper bound. Neighbours are counted within 1.32 times the cation's usual distance to its three nearest anions, and their means are over the cations. The mean bond length averages each kind of bond's median. The formation energy is from the elements' crystals and molecules, whose runs had their own cutoff and k-meshes, with no correction. The electrons' responses are plain r²SCAN's. The spectrum is of independent electrons on a finer mesh, with the empty bands raised by HSE06's shift. Tauc's line is fitted where α is 30,000 to 200,000 per cm, and no gap is given where it ends well below the cells' lowest transitions. The index is at 633 nm, from ε∞ in a finite field, with that spectrum's dispersion.", "check_against_measurements": {"summary": "Against measurements on dense films and bulk glasses of oxides and oxynitrides, this method's mean error, and its root-mean-square error in a change, were: density 1% low and 5% (45 cases); Young's modulus 18% low and 21% (29 cases); index 1% high and 3% (34 cases); dielectric constant κ 3% low and 37% (76 cases); Tauc gap 13% low and 23% (31 cases, and 1 with no value). Over amorphous materials of all sorts, they were 1% high and 2% for 50 bond lengths, and 1% high and 13% for 53 coordination numbers. No formation energy or thermal conductivity was compared.", "properties": {"density": {"bar": "met", "least_change_taken_as_resolved": "12%"}, "Young's modulus": {"bar": "missed, with an error in a change of 21% (23% among films), against a bar of 11% and 64% for predicting no change", "least_change_taken_as_resolved": "26%"}, "refractive index": {"bar": "missed, with an error in a change of 4.1% among films, against a bar of 3.5% and 19% for predicting no change", "least_change_taken_as_resolved": "7%"}, "dielectric constant κ": {"bar": "missed, with an error in a change of 37% (45% among films), against a bar of 15% and 90% for predicting no change", "least_change_taken_as_resolved": "57%"}, "mean bond length": {"bar": "missed, with an error in a change of 2.7% among films, against a bar of 2% and 22% for predicting no change", "least_change_taken_as_resolved": "4%"}, "mean coordination number": {"bar": "missed, with an error in a change of 13% (15% among films), against a bar of 10% and 69% for predicting no change", "least_change_taken_as_resolved": "17%"}}}, "atoms_in_the_cell": {"Ga": 3, "In": 5, "O": 57, "Sn": 11, "Zn": 23}, "density_g_per_cm3": 6.114, "youngs_modulus_gpa": 120.687, "mean_coordination": 4.857, "mean_bond_length_angstrom": 2.036, "formation_energy_ev_per_atom": -1.687, "bulk_modulus_gpa": 116.523, "shear_modulus_gpa": 45.461, "failures": [], "structure_from_the_learned_potential": {"cubic_cell_side_angstrom": 10.721, "positions_angstrom": {"Ga": [[9.697, 3.944, 4.372], [5.738, 1.678, 7.262], [10.655, 1.232, 5.795]], "In": [[8.403, 9.081, 10.175], [9.446, 3.498, 0.756], [5.525, 7.157, 6.146], [0.654, 8.175, 0.398], [3.846, 1.514, 10.074]], "O": [[3.818, 8.614, 9.388], [2.368, 9.09, 1.202], [2.121, 8.698, 3.993], [9.078, 7.359, 0.484], [5.7, 2.223, 0.269], [0.933, 0.679, 2.639], [8.143, 4.99, 1.611], [6.862, 5.535, 5.908], [7.529, 1.58, 6.775], [0.704, 2.57, 0.379], [9.915, 4.645, 6.369], [1.97, 8.129, 6.998], [0.37, 2.749, 4.911], [7.81, 0.361, 9.777], [8.869, 1.641, 1.636], [8.427, 2.965, 9.456], [6.967, 7.161, 2.715], [8.368, 5.906, 8.206], [5.426, 1.443, 5.445], [4.937, 0.61, 8.484], [9.268, 5.82, 4.174], [10.122, 7.905, 5.855], [4.503, 3.983, 5.65], [3.229, 3.589, 9.511], [4.019, 6.631, 4.813], [4.61, 9.441, 3.043], [5.579, 3.295, 8.099], [10.572, 3.847, 2.639], [10.221, 9.996, 0.588], [10.394, 2.05, 7.596], [2.169, 5.337, 7.49], [10.372, 8.298, 9.185], [3.068, 2.975, 3.519], [2.092, 0.582, 9.513], [3.284, 1.324, 1.487], [10.486, 4.769, 9.887], [0.266, 7.038, 2.267], [7.964, 3.24, 4.413], [6.991, 10.088, 4.48], [1.068, 10.692, 6.496], [9.325, 8.842, 3.422], [2.591, 2.694, 6.905], [5.386, 4.338, 2.923], [7.507, 7.954, 6.098], [6.791, 8.377, 9.078], [1.975, 6.619, 10.236], [4.696, 9.088, 6.45], [4.752, 6.177, 7.906], [3.151, 0.335, 4.6], [1.652, 5.325, 4.609], [4.392, 6.766, 1.672], [9.202, 10.136, 7.282], [7.318, 9.785, 1.243], [6.082, 5.29, 10.403], [6.267, 1.395, 2.795], [9.295, 0.552, 4.683], [2.238, 4.451, 1.515]], "Sn": [[7.129, 0.994, 0.964], [8.746, 1.16, 8.266], [6.099, 5.668, 1.617], [3.911, 4.293, 7.585], [8.927, 6.785, 2.407], [2.729, 10.339, 2.732], [7.319, 1.39, 4.552], [8.68, 9.378, 5.409], [1.737, 4.622, 10.313], [1.537, 2.601, 2.285], [8.698, 6.29, 6.169]], "Zn": [[3.604, 4.818, 4.089], [1.192, 4.091, 6.197], [6.541, 3.56, 9.741], [2.216, 6.679, 5.828], [6.489, 6.511, 8.945], [0.719, 0.614, 0.067], [3.749, 7.678, 3.252], [1.692, 1.301, 7.857], [3.765, 7.896, 0.33], [0.234, 8.973, 7.467], [2.909, 7.223, 8.466], [4.999, 10.225, 4.911], [3.481, 2.154, 5.243], [5.25, 9.392, 8.422], [9.451, 4.09, 8.184], [9.776, 10.627, 2.431], [9.658, 6.52, 9.485], [1.142, 5.447, 2.777], [6.267, 4.246, 4.723], [6.479, 9.052, 2.749], [4.717, 2.516, 2.354], [0.349, 8.058, 4.054], [2.634, 9.565, 5.866]]}}, "structure_relaxed_by_dft": {"cubic_cell_side_angstrom": 10.695, "positions_angstrom": {"Ga": [[9.702, 3.938, 4.358], [5.744, 1.716, 7.212], [10.681, 1.234, 5.76]], "In": [[8.383, 9.049, 10.156], [9.435, 3.468, 0.745], [5.501, 7.146, 6.129], [0.648, 8.136, 0.439], [3.839, 1.441, 10.056]], "O": [[3.895, 8.691, 9.413], [2.358, 9.035, 1.276], [2.11, 8.644, 4.065], [9.014, 7.317, 0.491], [5.681, 2.198, 0.271], [0.94, 0.69, 2.716], [8.112, 4.947, 1.612], [6.824, 5.511, 5.927], [7.534, 1.557, 6.733], [0.6, 2.426, 0.343], [9.898, 4.646, 6.37], [1.977, 8.06, 7.001], [0.407, 2.778, 4.928], [7.831, 0.356, 9.767], [8.815, 1.624, 1.688], [8.407, 2.95, 9.43], [6.935, 7.12, 2.728], [8.331, 5.891, 8.192], [5.426, 1.518, 5.387], [4.951, 0.636, 8.436], [9.228, 5.802, 4.179], [10.1, 7.884, 5.849], [4.427, 4.026, 5.654], [3.324, 3.5, 9.538], [4.043, 6.644, 4.751], [4.59, 9.44, 3.045], [5.638, 3.35, 8.024], [10.563, 3.827, 2.619], [10.172, 9.926, 0.646], [10.389, 2.041, 7.579], [2.044, 5.171, 7.876], [10.354, 8.275, 9.191], [3.029, 3.016, 3.44], [2.091, 0.498, 9.472], [3.264, 1.285, 1.473], [10.472, 4.76, 9.875], [0.263, 6.991, 2.278], [7.959, 3.245, 4.398], [6.98, 10.078, 4.474], [1.077, 10.646, 6.505], [9.27, 8.813, 3.409], [2.578, 2.696, 6.885], [5.37, 4.311, 2.937], [7.468, 7.935, 6.041], [6.826, 8.347, 8.977], [2.032, 6.714, 10.242], [4.674, 9.088, 6.428], [4.67, 6.181, 7.884], [3.145, 0.36, 4.617], [1.649, 5.352, 4.62], [4.375, 6.703, 1.655], [9.17, 10.098, 7.278], [7.166, 9.712, 1.166], [6.046, 5.275, 10.374], [6.241, 1.375, 2.783], [9.302, 0.547, 4.665], [2.163, 4.421, 1.326]], "Sn": [[7.104, 0.963, 0.965], [8.734, 1.158, 8.241], [6.086, 5.624, 1.62], [3.893, 4.259, 7.612], [8.894, 6.745, 2.41], [2.713, 10.328, 2.765], [7.328, 1.396, 4.51], [8.665, 9.36, 5.406], [1.8, 4.72, 10.044], [1.537, 2.583, 2.157], [8.662, 6.274, 6.165]], "Zn": [[3.603, 4.829, 4.048], [1.182, 4.144, 6.243], [6.516, 3.541, 9.72], [2.219, 6.858, 5.606], [6.455, 6.49, 8.928], [0.685, 0.523, 0.015], [3.731, 7.675, 3.181], [1.677, 1.325, 7.868], [3.757, 7.882, 0.34], [0.235, 8.931, 7.467], [2.964, 7.301, 8.47], [5.003, 10.245, 4.897], [3.436, 2.202, 5.186], [5.311, 9.407, 8.385], [9.438, 4.082, 8.179], [9.778, 10.649, 2.472], [9.616, 6.493, 9.476], [1.197, 5.394, 2.712], [6.235, 4.212, 4.747], [6.465, 9.01, 2.76], [4.705, 2.504, 2.324], [0.317, 8.047, 4.019], [2.671, 9.586, 5.936]]}}, "run_times": ["melt and quench on the learned potential PET-MAD-S 1.6 (with VASP's single points, to correct its pressure), 6 runs (97 to 104 atoms): 2,223 to 4,270 s each on 16 vCPUs (AMD EPYC, Intel Xeon).", "r²SCAN+rVV10 relaxation in VASP, 6 runs (97 to 104 atoms): 746 to 13,442 s each on 16 vCPUs (AMD EPYC, Intel Xeon).", "r²SCAN response to a field in VASP, 4 runs (97 to 104 atoms): 1,714 to 4,083 s each on 16 vCPUs (AMD EPYC, Intel Xeon).", "r²SCAN+rVV10 force constants in VASP, 4 runs (97 to 104 atoms): 1,830 to 4,741 s each on 16 vCPUs (AMD EPYC, Intel Xeon).", "r²SCAN+rVV10 elastic constants in VASP, 6 runs (97 to 104 atoms): 2,884 to 8,347 s each on 16 vCPUs (AMD EPYC, Intel Xeon).", "HSE06 levels in VASP, 4 runs (97 to 104 atoms): 285 to 450 s each on 16 vCPUs (AMD EPYC, Intel Xeon).", "r²SCAN optical spectrum in VASP, 4 runs (97 to 104 atoms): 1,395 to 3,348 s each on 16 vCPUs (AMD EPYC, Intel Xeon)."]}